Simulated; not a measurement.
{"formula": "Mn12O7F17", "space_group": "P1", "property": "magnetic ground state among collinear orders", "method": {"name": "r²SCAN+U (U = 1.7 eV on Mn)", "program": "dft", "known_error": "On oxides and halides with a U in our tests, it told rightly whether a magnet has a net moment or is an antiferromagnet in 158 of 184, missed measured ordered moments by 0.3 μB on average, and gave an order to 10 of 11 that really have none. Its competing phases and elements may have used any of our builds. Put on one zero, their energies agreed within 0.13 meV per atom in nine of ten, but about one magnetic run in fifty ended in another state."}, "notes": ["The moments are spins alone, and a site's is that within a sphere whose radius is about 0.4 of its atom's shortest bond.", "A label such as Mn1 counts that element's sites, in the structure's order.", "In our tests on five chlorides and bromides, the gap in r²SCAN with a U was up to 1.5 eV too narrow. We have tested no fluoride, whose gap may be several eV too narrow."], "caution": "Some of these results are doubtful; see the notes after them.", "values": {"magnetic_order": "antiferromagnetic", "kind_of_order_is_decided_in_this_method": true, "net_moment_μB_per_formula_unit": 0.0, "site_moments_μB": {"Mn1": [3.48, -3.48], "Mn2": [3.47, -3.47], "Mn3": [3.41, -3.41], "Mn4": [3.88, -3.88], "Mn5": [4.13, -4.13], "Mn6": [4.13, -4.13], "Mn7": [3.46, -3.46], "Mn8": [3.44, -3.44], "Mn9": [3.58, -3.58], "Mn10": [4.12, -4.12], "Mn11": [3.4, -3.4], "Mn12": [4.11, -4.11], "O1": [0.07, -0.07], "O2": [0.05, -0.05], "O3": [0.06, -0.06], "O4": [0.09, -0.09], "O5": [0.05, -0.05], "O6": [0.04, -0.04], "O7": [0.04, -0.04], "F2": [0.06, -0.06], "F3": [0.06, -0.06], "F10": [0.06, -0.06], "F11": [0.03, -0.03], "F12": [0.07, -0.07]}, "list_of_orders": [{"order": "the ground state's order (spins opposed in none of the Mn11–Mn3 pairs at 2.88 Å, none of the Mn6–Mn8 pairs at 3.11 Å, none of the Mn4–Mn8 pairs at 3.18 Å, all of the Mn2–Mn5 pairs at 3.62 Å, all of the Mn1–Mn4 pairs at 3.70 Å, all of the Mn11–Mn9 pairs at 3.90 Å and all of the Mn11–Mn4 pairs at 3.91 Å)", "energy_meV_per_magnetic_atom": -3.5}, {"order": "parallel spins", "energy_meV_per_magnetic_atom": 0}, {"order": "spins opposed in all of the Mn11–Mn3 pairs at 2.88 Å, all of the Mn6–Mn8 pairs at 3.11 Å, all of the Mn4–Mn8 pairs at 3.18 Å, none of the Mn2–Mn5 pairs at 3.62 Å, none of the Mn1–Mn4 pairs at 3.70 Å, none of the Mn11–Mn9 pairs at 3.90 Å and none of the Mn11–Mn4 pairs at 3.91 Å", "energy_meV_per_magnetic_atom": 2.8}]}, "structure": {"cell": {"a": 4.737, "b": 5.645, "c": 15.68, "alpha": 89.37, "beta": 89.47, "gamma": 84.47}, "sites": [["Mn", "1a", 0, 0, 0], ["Mn", "1a", 0.0083, 0.0064, 0.6654], ["Mn", "1a", 0.0205, 0.0142, 0.3274], ["Mn", "1a", 0.4704, 0.8363, 0.1587], ["Mn", "1a", 0.4914, 0.8413, 0.8196], ["Mn", "1a", 0.5034, 0.8493, 0.4838], ["Mn", "1a", 0.5091, 0.5069, 0.6623], ["Mn", "1a", 0.5036, 0.517, 0.3268], ["Mn", "1a", 0.5071, 0.5047, -0.0001], ["Mn", "1a", 0.9961, 0.3423, 0.8436], ["Mn", "1a", 0.993, 0.3087, 0.1765], ["Mn", "1a", 1.0007, 0.3478, 0.5072], ["O", "1a", 0.2163, 0.0575, 0.2244], ["O", "1a", 0.2797, 0.7701, 0.71], ["O", "1a", 0.281, 0.7744, 0.376], ["O", "1a", 0.2811, 0.7733, 0.0481], ["O", "1a", 0.7838, 0.2739, 0.6178], ["O", "1a", 0.7752, 0.2793, 0.2784], ["O", "1a", 0.7771, 0.2667, 0.9532], ["F", "1a", 0.2347, 0.2778, 0.0696], ["F", "1a", 0.2485, 0.0552, 0.5636], ["F", "1a", 0.247, 0.0513, 0.901], ["F", "1a", 0.2666, 0.2666, 0.7315], ["F", "1a", 0.276, 0.2786, 0.3969], ["F", "1a", 0.2763, 0.5468, 0.221], ["F", "1a", 0.3061, 0.5487, 0.8887], ["F", "1a", 0.3177, 0.5495, 0.552], ["F", "1a", 0.7312, 0.7737, 0.2643], ["F", "1a", 0.7427, 0.5506, 0.7643], ["F", "1a", 0.7356, 0.5331, 0.1111], ["F", "1a", 0.7507, 0.5576, 0.4281], ["F", "1a", 0.7594, 0.7595, 0.9345], ["F", "1a", 0.7677, 0.7727, 0.5973], ["F", "1a", 0.7826, 0.0344, 0.1058], ["F", "1a", 0.8153, 0.043, 0.7774], ["F", "1a", 0.8218, 0.0517, 0.4375]], "relaxed_in": "r²SCAN+U (U = 1.7 eV on Mn)", "starting_structure": "a calculated one from the Materials Project"}, "ground_state": {"method": "r²SCAN+U", "program": "dft", "energy_above_hull_meV_per_atom": 52}, "notes_on_the_results": {"notes": ["By their coarse meshes of k-points, the list's energies can be several meV off.", "Spins are parallel out to 3.57 Å, and opposed in all of the Mn2–Mn5 pairs at 3.60 Å and in all of the Mn12–Mn7 pairs at 3.62 Å. The spins form (110) layers 1.2 to 2.6 Å apart, two up and two down.", "This is the lowest state found from 51 collinear starts. The list's distances and energies, per Mn, are from rougher runs with fewer k-points, on the structure relaxed from parallel spins. With the two compared states relaxed and with the full k-points, this state lies 3.8 meV per Mn below parallel spins. The list leaves out further states, from +2.9 up.", "The electrons with a U may settle in several states, and this is the lowest that a search found in this cell."]}}